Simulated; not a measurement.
{"formula": "FeNiP", "space_group": "P4/nmm", "property": "Bader charges", "method": {"name": "r²SCAN, with Bader's analysis of the density", "program": "our DFT code", "known_error": "In our tests on over 100 crystals, our DFT code's and VASP's mean charges of an element differed by 0.01 e in the median, and by about 0.3 e at most, in perchlorates, where our DFT code's match a calculation with all the electrons."}, "notes": ["A Bader charge is not an oxidation state: in a salt it's usually smaller, and in an alloy it also counts how the atoms share the space.", "Our own script averages the atoms' charges, and gives any maximum of the density on a bond between two like atoms of a non-metal or metalloid to those atoms.", "Electrons between the atoms, as in an electride, count as an atom's unless the density has a maximum there.", "The remaining notes are on the crystal's structure and ground state.", "r²SCAN puts the magnetic metals Cr, Fe and Co too low in energy beside many of their compounds, so one that has been made can seem unstable, most of all where that element is among its competing phases.", "In square sheets of Fe in tetrahedra, r²SCAN gives moments that are too large, and often a gap. Real crystals with such sheets are mostly metals, with smaller moments or, as in FeSe and LiFeAs, no magnetic order.", "r²SCAN can give a metal moments that are too large, or that the real one lacks, and can choose the wrong order."], "caution": "The crystal's structure or ground state is in some doubt; see the notes after the results.", "structure": {"origin_choice": 2, "cell": {"a": 3.437, "c": 5.771}, "sites": [["Fe", "2a", 0.75, 0.25, 0], ["Ni", "2c", 0.25, 0.25, 0.3655], ["P", "2c", 0.25, 0.25, 0.7379]], "relaxed_in": "r²SCAN", "starting_structure": "a calculated one from the Alexandria database"}, "values": {"mean_charges_e": {"Fe": 0.38, "Ni": 0.29, "P": -0.66}, "mean_basin_volumes_Å3": {"Fe": 9.4, "Ni": 10.7, "P": 14.0}}, "ground_state": {"method": "r²SCAN", "program": "our DFT code", "energy_above_hull_meV_per_atom": 101, "magnetic_order": "ferrimagnetic"}, "notes_on_the_results": {"notes": ["The remaining notes are on the crystal's structure and ground state.", "The crystal lies 101 meV per atom above another structure of this formula, one built by analogy with a form of FeCoP, in space group Pnma.", "Another structure of this formula, one from the Materials Project in space group P-62m, lies 89 meV per atom below the crystal."]}, "run_times": {"this_property": ["Our DFT code, r²SCAN single point with Bader charges (6 atoms, 1,568 k-points, spin-polarised): 1.8 min on 4 vCPUs (Intel Xeon)."]}}